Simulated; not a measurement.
{"formula": "CdSbP", "space_group": "C2", "property": "point defect", "of": {"defect": "As on P's site"}, "method": {"name": "r²SCAN+rVV10 supercell at one k-point, searched from several starting structures in PBEsol, corrected for its size, and set against HSE06's band edges", "program": "VASP 6.6.1, with our DFT code for the band edges and the permittivity, and pydefect 0.10.1 for the correction"}, "notes": ["Charges from +2 to −2 were calculated, in a supercell of 48 atoms whose images lie 11.5 Å apart. There, at one mean-value k-point, away from Γ, VASP relaxed 15 defect structures with PBEsol, and then, with r²SCAN+rVV10, the best at each charge that the defect held. A relaxation stops, often at its first step in the second functional, once it is predicted to gain under 4 meV more in the first or 8 meV in the second, and that gain is counted. One that runs out of steps may have up to 50 meV left. The size correction (after Kumagai and Oba) uses a static permittivity of 19 to 24 by axis.", "An electron that might trap itself beside it wasn't sought. Only the nearest neighbours are listed, so longer bonds may be left out."], "caution": "Some of these results are doubtful; see the notes after them.", "values": {"host_band_gap_eV": 0.71, "stable_charges": [0], "transition_levels": [], "formation_energy_with_fermi_level_at_valence_band_top_eV": {"0": -0.07}, "formation_energy_with_fermi_level_in_mid_gap_eV": -0.07, "growth_for_these_energies": {"favours_the_defect": "most", "chemical_potentials_from_elements_at_0_K_eV": {"As": -0.13, "P": -0.18}, "in_equilibrium_with": ["the phases into which the crystal would decompose, in its place", "elemental Sb", "solid CdP₂ from the Materials Project", "solid CdSb from the Materials Project", "solid Cd₃As₂ from the Materials Project"]}}, "structure": {"cell": {"a": 4.75, "b": 11.494, "c": 6.212, "beta": 111.72}, "sites": [["Cd", "2a", 0, 0, 0], ["Cd", "2b", 0, 0.3053, 0.5], ["Sb", "4c", 0.0273, 0.6653, 0.7815], ["P", "4c", 0.1934, 0.358, 0.1681]], "relaxed_in": "r²SCAN+rVV10", "starting_structure": "a calculated one from the Alexandria database"}, "ground_state": {"method": "r²SCAN+rVV10", "program": "our DFT code", "energy_above_hull_meV_per_atom": 64, "magnetic_order": "none"}, "repeats": [{"of": "the study of a defect", "report": ["With r²SCAN+rVV10, our DFT code recomputed the charge states that are stable or nearly so, on VASP's structures, with its own PAW files and elemental energies. The conditions of growth, the permittivity and HSE06's shift of the band edges weren't recomputed. Our DFT code's orbitals weren't examined, so VASP's runs decide which states count, and which of them move with a band edge. VASP's values are in brackets. Counting from the valence-band top, it has no level in the gap. The defect's formation energy in mid-gap is −0.06 eV (−0.07 eV).", "VASP finds no donor level, and the states that our DFT code repeated give none. VASP finds no acceptor level, and the states that our DFT code repeated give none."], "run_times": {"this_calculation": ["Our DFT code, r²SCAN+rVV10 single point, 2 runs (48 atoms, 1 k-point): 35 to 41 s each on 4 vCPUs (Intel Xeon).", "Our DFT code, r²SCAN+rVV10 single point with band energies, 2 runs (6 atoms, 180 k-points): 20 s (bands at 4 k-points) and 20 s (bands at 26 k-points) on 4 vCPUs (Intel Xeon).", "Together these used 7.7 vCPU-minutes."]}}], "notes_on_the_results": {"notes": ["Aligned by the mean electrostatic potential, HSE06's valence-band top lies 0.14 eV below r²SCAN+rVV10's, and its conduction-band bottom 0.13 eV above r²SCAN+rVV10's, whose gap is 0.45 eV with the supercell's settings. These values leave out spin–orbit coupling, which hardly changes the ground state's gap. Unless it is said below, a deep level stays put while those edges move, so its depth changes by that edge's shift.", "The defect is neutral at every Fermi level, with no level in the gap.", "At a charge of 0, it has 1 P at 2.34 Å, 1 Sb at 2.65 Å and 2 Cd at 2.69 to 2.72 Å, where P had 1 P at 2.21 Å, 1 Sb at 2.54 Å and 2 Cd at 2.62 to 2.65 Å.", "These energies put the crystal 64 meV per atom above its competing phases of other formulas, so it is taken as level with them, which narrows the chemical potentials' range or fixes them.", "No growth is in equilibrium with so unstable a crystal. Its own atoms' chemical potentials are on average 0.06 eV higher than those that are used, and one element's may be many times that, which would shift the formation energies, but not the levels. When neutral it costs about nothing, so it mixes freely with the host.", "The remaining notes are on the crystal's structure and ground state.", "In r²SCAN+rVV10, a gap as narrow as this crystal's is often half the real one, or less."], "on_the_method": {"known_error": "This sort of defect wasn't checked systematically, but donors' levels deeper than 0.1 eV were 0.4 eV from measured ones on average, and anion vacancies' 0.6 eV; formation energies were 0.5 eV off for Schottky and Frenkel pairs, nearly all in halides, and a like calculation of neutral oxygen vacancies was 0.8 eV off."}}, "run_times": {"this_property": ["Our DFT code, r²SCAN single point, 2 runs (6 atoms): 9 s (60 k-points) and 45 s (240 k-points) on 4 vCPUs.", "Our DFT code, r²SCAN single point with band energies, 4 runs (6 atoms, 160 k-points): from 8 s (bands at 20 k-points) to 34 s (bands at 244 k-points) on 4 vCPUs (Intel Xeon), summing to 75 s.", "Our DFT code, HSE06 single point with band energies (6 atoms, 108 k-points, bands at 7 k-points): 2.8 min on 16 vCPUs (Intel Xeon).", "Our DFT code, r²SCAN single point with band energies (6 atoms, 180 k-points, bands at 4 k-points): 12 s on 4 vCPUs (Intel Xeon).", "Our DFT code, r²SCAN DFPT Γ-point phonons, permittivity and Born charges with their ground state (6 atoms, 160 k-points, 1,089-point k-mesh for the density and further k-points of its own for the field's response): 6.4 min on 16 vCPUs (Intel Xeon).", "pydefect, finite-size charge corrections, 12 runs: 2 s each on 4 vCPUs (Intel Xeon), summing to 24 s.", "Its runs, timed or not, include those on the perfect crystal, and any on an element, but not those behind its hull of competing phases."]}}